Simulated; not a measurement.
{"formula": "SbAsTe3", "space_group": "Pnma", "property": "Mössbauer parameters", "of": {"nucleus": "121Sb"}, "method": {"name": "r²SCAN+rVV10", "program": "dft", "known_error": "In our tests its isomer shifts missed 16 measured ones by 0.5 mm/s on average, and its quadrupole couplings missed 83 measured ones of various elements, three of them Sb's, by 10% in the median."}, "notes": ["The parameters are for atoms at rest. Velocities are for the γ ray of 37.13 keV. The coupling is eQVzz, for the ground level's tabulated quadrupole moment Q of −543 mb (Stone, IAEA, INDC(NDS)-0833, 2021).", "The isomer shift is against InSb, from the density at the nucleus by a straight line that is fitted to the measured shifts of 16 sites. In our tests that line put InSb itself at +0.47 mm/s, and not at zero. How well it ranks similar crystals hasn't been tested.", "Spin–orbit coupling is left out, which can move the gradients at and beside Sb and Te. In our tests it moved some heavy elements' by next to nothing, and Bi's in Bi₂Se₃ by over half.", "The remaining notes are on the crystal's structure and ground state.", "Without spin–orbit coupling, a narrow gap in r²SCAN+rVV10 of a compound of Sb, Te, Hg or Tl can be too wide as well as too narrow.", "With spin–orbit coupling a gap in r²SCAN+rVV10 is usually too narrow, so it needn't be nearer the real one than the gap without."], "caution": "The crystal's structure or ground state is in some doubt; see the notes after the results.", "structure": {"cell": {"a": 11.629, "b": 4.144, "c": 13.36}, "sites": [["Sb", "4c", 0.1664, 0.25, 0.0345], ["As", "4c", 0.0434, 0.25, 0.6205], ["Te", "4c", 0.1413, 0.25, 0.442], ["Te", "4c", 0.3241, 0.25, 0.2055], ["Te", "4c", 0.464, 0.25, 0.6371]], "relaxed_in": "r²SCAN+rVV10", "starting_structure": "a calculated one from the Alexandria database"}, "values": {"sites": {"Sb": {"isomer_shift_mm_per_s": -5.67, "quadrupole_coupling_mm_per_s": -2.04, "Vzz_1e21_V_per_m2": 4.65, "asymmetry": 0.67, "Vzz_axis": "at 67° to its shortest bond (to Te)"}}}, "ground_state": {"method": "r²SCAN+rVV10", "program": "dft", "energy_above_hull_meV_per_atom": 31, "magnetic_order": "none"}, "notes_on_the_results": {"notes": ["By Löwdin's projections, Sb's valence shell holds 1.91 s and 2.76 p electrons, of which the p orbital along the axis of Vzz holds 0.90 electrons, and the two across it 0.93 each on average. These counts move charge from anions to cations, so they compare only between sites with like neighbours, and to about 0.03 electron. In our tests an imbalance of under 0.2 electron followed the gradient poorly. In a few test crystals an s electron was worth about −19 mm/s of shift, and a p electron +1.", "The remaining notes are on the crystal's structure and ground state.", "Another structure of this formula, one from Alexandria in space group Pnma too, whose strongest bonds, judged by their lengths, form chains, lies 20 meV per atom below the crystal.", "The ground state's band edges weren't searched for again with spin–orbit coupling, so its gap with that may be too wide."]}, "run_times": {"this_property": ["r²SCAN+rVV10 single point with electric field gradients (20 atoms, 72 k-points): 16 s on 16 vCPUs (AMD EPYC).", "r²SCAN+rVV10 single point (20 atoms, 72 k-points): 33 s on 16 vCPUs (AMD EPYC).", "Together these used 13 vCPU-minutes."]}}